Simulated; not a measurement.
{"series": "A molecule breaks one of a surface atom's bonds (the etchant: HF; the proton's relay: none; the surface: Ge(111), with one H on each top Ge atom; the site: 1; the bond: to *Ge (a back bond); the atom's bonds to the solid: 3)", "what_changes": "the atom's end groups", "about": "These values are gathered from the members' own records, and the series may have further members that aren't given here. A pair of members is compared in the methods that have both. The methods disagree on it if two put it in opposite orders, each by more than any stated margin, and it's otherwise too close to tell if one is within that margin. Signs are counted likewise. A percentage is null where the mean size is within the margin. Agreement between methods doesn't show that they're right.", "quantities": [{"quantity": "the barrier from the lowest earlier minimum on the surface to the saddle, in eV", "methods_and_checks": ["Plane-wave PAW DFT on slabs in VASP 6.6.1, with no zero-point terms. A learned potential proposed the structures, r²SCAN+rVV10 converged them, and any other method is a single point on those. Where 17 saddles from the same search were set against experiments, mostly for small molecules on silicon and metals, r²SCAN+rVV10's energy from the gas was off by 0.38 eV on average (70% of their mean size), and too low in 16. Against seven measured activation energies of eliminations from silanes, halodisilanes and germanes in the gas, r²SCAN+rVV10 with zero-point terms was off by 0.18 eV on average (8%), and missed our mark on the changes between like reactions (0.28 eV off, or about 100% of their mean size). On those molecules ωB97M-V (7%) and CCSD(T) (5%) met our marks. The highest step of one atom's removal didn't predict the measured activation energies of eight whole etches of Si and SiO₂, and missed our mark. Three of those, all by halogens or their atoms, had a stage for which no path to a stable product was found, and the other five were off by 0.8 eV on average (about 80%). These checks, and any counts of repeated searches, are from calculations in our DFT code, another code. The quickest 26 of 28 steps that were searched afresh in both codes had the same sort of outcome, though in one a search found only a part of the path. Their r²SCAN+rVV10 barriers and other energies differed by a mean 0.018 eV (under 2%), and by at most 0.05 eV but for two reaction energies (0.13 and 0.28 eV), whose searches probably found different products. The other 2 weren't compared. RPBE has no dispersion term, so can put a state that dispersion binds, as it does a large adsorbed molecule, far too high. The methods' agreement is therefore also counted without it. A value “on a cluster” is a hybrid's on the slab, corrected to the named method on a cluster that is cut from it, and so isn't independent of that hybrid's."], "members": [{"member": "(OH)", "note": "Its own record lists a doubt.", "r²SCAN+rVV10": 2.12, "HSE06-D3(BJ)": 2.34, "rev-vdW-DF2": 2.07, "RPBE": 2.23, "ωB97M-V on a cluster": 2.38}, {"member": "F", "r²SCAN+rVV10": 1.96, "HSE06-D3(BJ)": 2.17, "rev-vdW-DF2": 1.93, "RPBE": 2.12, "ωB97M-V on a cluster": 2.22}, {"member": "H", "r²SCAN+rVV10": 1.92, "HSE06-D3(BJ)": 2.12, "rev-vdW-DF2": 1.85, "RPBE": 2.06, "ωB97M-V on a cluster": 2.16}], "agreement": {"margin": 0.03, "all methods but RPBE and ωB97M-V on a cluster": {"on_each_member's_sign": {"agree": 3, "disagree": 0}, "on_each_pair's_order": {"agree": 3, "disagree": 0}}, "all methods": {"on_each_member's_sign": {"agree": 3, "disagree": 0}, "on_each_pair's_order": {"agree": 3, "disagree": 0}}, "HSE06-D3(BJ) against r²SCAN+rVV10": {"on_each_member's_sign": {"agree": 3, "disagree": 0}, "on_each_pair's_order": {"agree": 3, "disagree": 0}, "mean_difference": 0.21, "mean_absolute_difference_as_percent_of_the_mean_size": 10.5, "mean_absolute_difference_in_changes_between_members_as_percent_of_their_mean_size": 10.0}, "rev-vdW-DF2 against r²SCAN+rVV10": {"on_each_member's_sign": {"agree": 3, "disagree": 0}, "on_each_pair's_order": {"agree": 3, "disagree": 0}, "mean_difference": -0.05, "mean_absolute_difference_as_percent_of_the_mean_size": 2.5, "mean_absolute_difference_in_changes_between_members_as_percent_of_their_mean_size": 20.0}, "RPBE against r²SCAN+rVV10": {"on_each_member's_sign": {"agree": 3, "disagree": 0}, "on_each_pair's_order": {"agree": 3, "disagree": 0}, "mean_difference": 0.137, "mean_absolute_difference_as_percent_of_the_mean_size": 6.8, "mean_absolute_difference_in_changes_between_members_as_percent_of_their_mean_size": 25.0}, "ωB97M-V on a cluster against r²SCAN+rVV10": {"on_each_member's_sign": {"agree": 3, "disagree": 0}, "on_each_pair's_order": {"agree": 3, "disagree": 0}, "mean_difference": 0.253, "mean_absolute_difference_as_percent_of_the_mean_size": 12.7, "mean_absolute_difference_in_changes_between_members_as_percent_of_their_mean_size": 10.0}}}, {"quantity": "the largest rise on the whole way from the reactants to the products, any desorption included, in eV", "methods_and_checks": ["Plane-wave PAW DFT on slabs in VASP 6.6.1, with no zero-point terms. A learned potential proposed the structures, r²SCAN+rVV10 converged them, and any other method is a single point on those. Where 17 saddles from the same search were set against experiments, mostly for small molecules on silicon and metals, r²SCAN+rVV10's energy from the gas was off by 0.38 eV on average (70% of their mean size), and too low in 16. Against seven measured activation energies of eliminations from silanes, halodisilanes and germanes in the gas, r²SCAN+rVV10 with zero-point terms was off by 0.18 eV on average (8%), and missed our mark on the changes between like reactions (0.28 eV off, or about 100% of their mean size). On those molecules ωB97M-V (7%) and CCSD(T) (5%) met our marks. The highest step of one atom's removal didn't predict the measured activation energies of eight whole etches of Si and SiO₂, and missed our mark. Three of those, all by halogens or their atoms, had a stage for which no path to a stable product was found, and the other five were off by 0.8 eV on average (about 80%). These checks, and any counts of repeated searches, are from calculations in our DFT code, another code. The quickest 26 of 28 steps that were searched afresh in both codes had the same sort of outcome, though in one a search found only a part of the path. Their r²SCAN+rVV10 barriers and other energies differed by a mean 0.018 eV (under 2%), and by at most 0.05 eV but for two reaction energies (0.13 and 0.28 eV), whose searches probably found different products. The other 2 weren't compared. RPBE has no dispersion term, so can put a state that dispersion binds, as it does a large adsorbed molecule, far too high. The methods' agreement is therefore also counted without it. A value “on a cluster” is a hybrid's on the slab, corrected to the named method on a cluster that is cut from it, and so isn't independent of that hybrid's."], "members": [{"member": "(OH)", "note": "Its own record lists a doubt.", "r²SCAN+rVV10": 2.12, "HSE06-D3(BJ)": 2.34, "rev-vdW-DF2": 2.07, "RPBE": 2.23, "ωB97M-V on a cluster": 2.38}, {"member": "F", "r²SCAN+rVV10": 1.96, "HSE06-D3(BJ)": 2.17, "rev-vdW-DF2": 1.93, "RPBE": 2.12, "ωB97M-V on a cluster": 2.22}, {"member": "H", "r²SCAN+rVV10": 1.92, "HSE06-D3(BJ)": 2.12, "rev-vdW-DF2": 1.85, "RPBE": 2.06, "ωB97M-V on a cluster": 2.16}], "agreement": {"margin": 0.03, "all methods but RPBE and ωB97M-V on a cluster": {"on_each_member's_sign": {"agree": 3, "disagree": 0}, "on_each_pair's_order": {"agree": 3, "disagree": 0}}, "all methods": {"on_each_member's_sign": {"agree": 3, "disagree": 0}, "on_each_pair's_order": {"agree": 3, "disagree": 0}}, "HSE06-D3(BJ) against r²SCAN+rVV10": {"on_each_member's_sign": {"agree": 3, "disagree": 0}, "on_each_pair's_order": {"agree": 3, "disagree": 0}, "mean_difference": 0.21, "mean_absolute_difference_as_percent_of_the_mean_size": 10.5, "mean_absolute_difference_in_changes_between_members_as_percent_of_their_mean_size": 10.0}, "rev-vdW-DF2 against r²SCAN+rVV10": {"on_each_member's_sign": {"agree": 3, "disagree": 0}, "on_each_pair's_order": {"agree": 3, "disagree": 0}, "mean_difference": -0.05, "mean_absolute_difference_as_percent_of_the_mean_size": 2.5, "mean_absolute_difference_in_changes_between_members_as_percent_of_their_mean_size": 20.0}, "RPBE against r²SCAN+rVV10": {"on_each_member's_sign": {"agree": 3, "disagree": 0}, "on_each_pair's_order": {"agree": 3, "disagree": 0}, "mean_difference": 0.137, "mean_absolute_difference_as_percent_of_the_mean_size": 6.8, "mean_absolute_difference_in_changes_between_members_as_percent_of_their_mean_size": 25.0}, "ωB97M-V on a cluster against r²SCAN+rVV10": {"on_each_member's_sign": {"agree": 3, "disagree": 0}, "on_each_pair's_order": {"agree": 3, "disagree": 0}, "mean_difference": 0.253, "mean_absolute_difference_as_percent_of_the_mean_size": 12.7, "mean_absolute_difference_in_changes_between_members_as_percent_of_their_mean_size": 10.0}}}, {"quantity": "the saddle's energy from the gas, in eV", "methods_and_checks": ["Plane-wave PAW DFT on slabs in VASP 6.6.1, with no zero-point terms. A learned potential proposed the structures, r²SCAN+rVV10 converged them, and any other method is a single point on those. Where 17 saddles from the same search were set against experiments, mostly for small molecules on silicon and metals, r²SCAN+rVV10's energy from the gas was off by 0.38 eV on average (70% of their mean size), and too low in 16. Against seven measured activation energies of eliminations from silanes, halodisilanes and germanes in the gas, r²SCAN+rVV10 with zero-point terms was off by 0.18 eV on average (8%), and missed our mark on the changes between like reactions (0.28 eV off, or about 100% of their mean size). On those molecules ωB97M-V (7%) and CCSD(T) (5%) met our marks. The highest step of one atom's removal didn't predict the measured activation energies of eight whole etches of Si and SiO₂, and missed our mark. Three of those, all by halogens or their atoms, had a stage for which no path to a stable product was found, and the other five were off by 0.8 eV on average (about 80%). These checks, and any counts of repeated searches, are from calculations in our DFT code, another code. The quickest 26 of 28 steps that were searched afresh in both codes had the same sort of outcome, though in one a search found only a part of the path. Their r²SCAN+rVV10 barriers and other energies differed by a mean 0.018 eV (under 2%), and by at most 0.05 eV but for two reaction energies (0.13 and 0.28 eV), whose searches probably found different products. The other 2 weren't compared. RPBE has no dispersion term, so can put a state that dispersion binds, as it does a large adsorbed molecule, far too high. The methods' agreement is therefore also counted without it. A value “on a cluster” is a hybrid's on the slab, corrected to the named method on a cluster that is cut from it, and so isn't independent of that hybrid's."], "members": [{"member": "(OH)", "note": "Its own record lists a doubt.", "r²SCAN+rVV10": 1.55, "HSE06-D3(BJ)": 1.82, "rev-vdW-DF2": 1.53, "RPBE": 1.97, "ωB97M-V on a cluster": 1.86}, {"member": "F", "r²SCAN+rVV10": 1.49, "HSE06-D3(BJ)": 1.77, "rev-vdW-DF2": 1.5, "RPBE": 1.94, "ωB97M-V on a cluster": 1.81}, {"member": "H", "r²SCAN+rVV10": 1.76, "HSE06-D3(BJ)": 1.97, "rev-vdW-DF2": 1.7, "RPBE": 2.06, "ωB97M-V on a cluster": 2.02}], "agreement": {"margin": 0.03, "all methods but RPBE and ωB97M-V on a cluster": {"on_each_member's_sign": {"agree": 3, "disagree": 0}, "on_each_pair's_order": {"agree": 2, "disagree": 0, "too_close_to_tell": 1}}, "all methods": {"on_each_member's_sign": {"agree": 3, "disagree": 0}, "on_each_pair's_order": {"agree": 2, "disagree": 0, "too_close_to_tell": 1}}, "HSE06-D3(BJ) against r²SCAN+rVV10": {"on_each_member's_sign": {"agree": 3, "disagree": 0}, "on_each_pair's_order": {"agree": 3, "disagree": 0}, "mean_difference": 0.253, "mean_absolute_difference_as_percent_of_the_mean_size": 15.8, "mean_absolute_difference_in_changes_between_members_as_percent_of_their_mean_size": 25.9}, "rev-vdW-DF2 against r²SCAN+rVV10": {"on_each_member's_sign": {"agree": 3, "disagree": 0}, "on_each_pair's_order": {"agree": 2, "disagree": 0, "too_close_to_tell": 1}, "mean_difference": -0.0233, "mean_absolute_difference_as_percent_of_the_mean_size": 1.9, "mean_absolute_difference_in_changes_between_members_as_percent_of_their_mean_size": 25.9}, "RPBE against r²SCAN+rVV10": {"on_each_member's_sign": {"agree": 3, "disagree": 0}, "on_each_pair's_order": {"agree": 2, "disagree": 0, "too_close_to_tell": 1}, "mean_difference": 0.39, "mean_absolute_difference_as_percent_of_the_mean_size": 24.4, "mean_absolute_difference_in_changes_between_members_as_percent_of_their_mean_size": 55.6}, "ωB97M-V on a cluster against r²SCAN+rVV10": {"on_each_member's_sign": {"agree": 3, "disagree": 0}, "on_each_pair's_order": {"agree": 3, "disagree": 0}, "mean_difference": 0.297, "mean_absolute_difference_as_percent_of_the_mean_size": 18.5, "mean_absolute_difference_in_changes_between_members_as_percent_of_their_mean_size": 22.2}}}, {"quantity": "the adsorption energy, in eV", "methods_and_checks": ["Plane-wave PAW DFT on slabs in VASP 6.6.1, with no zero-point terms. A learned potential proposed the structures, r²SCAN+rVV10 converged them, and any other method is a single point on those. Where 17 saddles from the same search were set against experiments, mostly for small molecules on silicon and metals, r²SCAN+rVV10's energy from the gas was off by 0.38 eV on average (70% of their mean size), and too low in 16. Against seven measured activation energies of eliminations from silanes, halodisilanes and germanes in the gas, r²SCAN+rVV10 with zero-point terms was off by 0.18 eV on average (8%), and missed our mark on the changes between like reactions (0.28 eV off, or about 100% of their mean size). On those molecules ωB97M-V (7%) and CCSD(T) (5%) met our marks. The highest step of one atom's removal didn't predict the measured activation energies of eight whole etches of Si and SiO₂, and missed our mark. Three of those, all by halogens or their atoms, had a stage for which no path to a stable product was found, and the other five were off by 0.8 eV on average (about 80%). These checks, and any counts of repeated searches, are from calculations in our DFT code, another code. The quickest 26 of 28 steps that were searched afresh in both codes had the same sort of outcome, though in one a search found only a part of the path. Their r²SCAN+rVV10 barriers and other energies differed by a mean 0.018 eV (under 2%), and by at most 0.05 eV but for two reaction energies (0.13 and 0.28 eV), whose searches probably found different products. The other 2 weren't compared. RPBE has no dispersion term, so can put a state that dispersion binds, as it does a large adsorbed molecule, far too high. The methods' agreement is therefore also counted without it. A value “on a cluster” is a hybrid's on the slab, corrected to the named method on a cluster that is cut from it, and so isn't independent of that hybrid's."], "members": [{"member": "(OH)", "note": "Its own record lists a doubt.", "r²SCAN+rVV10": -0.57, "HSE06-D3(BJ)": -0.53, "rev-vdW-DF2": -0.54, "ωB97M-V on a cluster": -0.51}, {"member": "F", "r²SCAN+rVV10": -0.47, "HSE06-D3(BJ)": -0.41, "rev-vdW-DF2": -0.44, "RPBE": -0.18, "ωB97M-V on a cluster": -0.4}, {"member": "H", "r²SCAN+rVV10": -0.16, "HSE06-D3(BJ)": -0.15, "rev-vdW-DF2": -0.15, "RPBE": 0.0, "ωB97M-V on a cluster": -0.13}]}, {"quantity": "the reaction energy, in eV", "methods_and_checks": ["Plane-wave PAW DFT on slabs in VASP 6.6.1, with no zero-point terms. A learned potential proposed the structures, r²SCAN+rVV10 converged them, and any other method is a single point on those. Where 17 saddles from the same search were set against experiments, mostly for small molecules on silicon and metals, r²SCAN+rVV10's energy from the gas was off by 0.38 eV on average (70% of their mean size), and too low in 16. Against seven measured activation energies of eliminations from silanes, halodisilanes and germanes in the gas, r²SCAN+rVV10 with zero-point terms was off by 0.18 eV on average (8%), and missed our mark on the changes between like reactions (0.28 eV off, or about 100% of their mean size). On those molecules ωB97M-V (7%) and CCSD(T) (5%) met our marks. The highest step of one atom's removal didn't predict the measured activation energies of eight whole etches of Si and SiO₂, and missed our mark. Three of those, all by halogens or their atoms, had a stage for which no path to a stable product was found, and the other five were off by 0.8 eV on average (about 80%). These checks, and any counts of repeated searches, are from calculations in our DFT code, another code. The quickest 26 of 28 steps that were searched afresh in both codes had the same sort of outcome, though in one a search found only a part of the path. Their r²SCAN+rVV10 barriers and other energies differed by a mean 0.018 eV (under 2%), and by at most 0.05 eV but for two reaction energies (0.13 and 0.28 eV), whose searches probably found different products. The other 2 weren't compared. RPBE has no dispersion term, so can put a state that dispersion binds, as it does a large adsorbed molecule, far too high. The methods' agreement is therefore also counted without it. A value “on a cluster” is a hybrid's on the slab, corrected to the named method on a cluster that is cut from it, and so isn't independent of that hybrid's."], "members": [{"member": "(OH)", "note": "Its own record lists a doubt.", "HSE06-D3(BJ)": 0.48, "rev-vdW-DF2": 0.35, "RPBE": 0.75, "ωB97M-V on a cluster": 0.34}, {"member": "F", "r²SCAN+rVV10": 0.24, "HSE06-D3(BJ)": 0.46, "rev-vdW-DF2": 0.34, "RPBE": 0.73, "ωB97M-V on a cluster": 0.34}, {"member": "H", "note": "It's to the lowest product found. The path's own is +0.58 eV in r²SCAN+rVV10. ", "r²SCAN+rVV10": 0.43, "HSE06-D3(BJ)": 0.62, "rev-vdW-DF2": 0.49, "RPBE": 0.85}]}]}